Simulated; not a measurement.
{"formula": "TlYOSe", "space_group": "P4/nmm", "property": "refractive index and optical absorption", "method": {"name": "r²SCAN+rVV10 by independent particles, moved to HSE06's gap, without excitons, local fields, phonons or spin–orbit coupling", "program": "dft", "known_error": "In our tests on 54 crystals with direct gaps over 1.2 eV, it missed the refractive index measured below the gap by 3% on average, while Abbe numbers were about a quarter too high, and absorption near the edge was often only half the measured."}, "notes": ["Local fields would lower the index and the absorption most for light polarised perpendicular to its layers. In our tests on four layered semiconductors, that index less the one within the layers was 0.2 to 0.6 too high, so a large birefringence may be half the real one, and a small one many times too small or of the wrong sign. If p, d or f levels of Tl form a band edge, spin–orbit coupling mixes them, which can brighten a weak or forbidden transition, though not one that parity forbids, and can shrink the spread between polarisations.", "The onsets share the error of HSE06's gap. In our tests on 56 compounds of Tl, Pb or Bi, HSE06 without spin–orbit coupling missed the measured gap by 0.5 eV on average, and was usually too wide.", "The remaining notes are on the crystal's structure and ground state.", "Without spin–orbit coupling, a narrow gap in r²SCAN+rVV10 of a compound of Sb, Te, Hg or Tl can be too wide as well as too narrow.", "With spin–orbit coupling a gap in r²SCAN+rVV10 is usually too narrow, so it needn't be nearer the real one than the gap without."], "caution": "Some of these results are doubtful; see the notes after them.", "structure": {"origin_choice": 2, "cell": {"a": 3.812, "c": 12.034}, "sites": [["Tl", "2c", 0.25, 0.25, 0.3883], ["Y", "2c", 0.25, 0.25, 0.0935], ["O", "2a", 0.75, 0.25, 0], ["Se", "2c", 0.25, 0.25, 0.754]], "relaxed_in": "r²SCAN+rVV10", "starting_structure": "a calculated one from the Open Quantum Materials Database"}, "values": {"refractive_index_at_long_wavelengths": 2.96, "electronic_permittivity": 8.78, "refractive_index_at_589_nm": 3.6, "refractive_index_at_589_nm_by_polarisation": {"across c": 3.76, "along c": 3.25}, "birefringence_at_long_wavelengths": 0.185, "birefringence_at_589_nm": 0.504, "abbe_number": null, "onset_of_direct_absorption_at_1_per_μm_eV": 1.89, "onset_above_band_gap_eV": 0.68, "onset_of_direct_absorption_at_10_per_μm_eV": 2.48, "direct_absorption_at_589_nm_per_μm": 4.6, "efficiency_of_an_ideal_solar_cell_0.5_μm_thick_by_direct_absorption_percent": 16.2}, "ground_state": {"method": "r²SCAN+rVV10", "program": "dft", "energy_above_hull_meV_per_atom": 48, "magnetic_order": "none"}, "notes_on_the_results": {"notes": ["Every transition is moved up by 0.21 eV, which makes the least direct gap 1.62 eV, as in HSE06. The band gap in HSE06 is 1.21 eV, and without phonons nothing is absorbed between the two.", "The transition across r²SCAN+rVV10's least direct gap, at Γ, is weak: its Kane energy 2|p|²/m is 0.52 eV, as a mean over polarisations (0.00 across c and 1.6 along c). The first transition at that point whose mean Kane energy is 1 eV or more lies 0.40 eV higher.", "Some polarisation reaches 1 per μm at 1.67 eV, and at 2.01 eV all of them do, a spread of 0.34 eV. By axis, it is first reached at 2.01 eV across c and 1.67 eV along c.", "Up to 9 eV, the mean ε₂, smoothed by 0.1 eV, has peaks of 19 at 3.8 eV and 7.6 at 5.0 eV.", "Light of 589 nm lies above the direct gap, so the index there is the real part of a complex one, which we haven't tested and which can change fast with the wavelength. The mean index rises by 0.8013 from 656 to 486 nm, for an Abbe number of 3.2, which doesn't count, since the crystal absorbs at or near those wavelengths.", "Sunlight (AM1.5G) offers 39.3 mA/cm² above the band gap of 1.21 eV, of which a film 500 nm thick on a mirror, with no reflection at its front, absorbs 19.5 by direct transitions. With only the radiative loss of a perfect absorber with that gap, a film's efficiency would be 16.2%. With so indirect a gap a real film also absorbs with a phonon's help, as silicon does, and could be far more efficient.", "Spin–orbit coupling, which is left out, narrows the least direct gap by 0.14 eV, and may move the onsets by as much.", "The remaining notes are on the crystal's structure and ground state.", "The crystal's relaxation began in space group C2 with 8 atoms in the primitive cell, and ended within 0.03 Å of the higher symmetry of space group P4/nmm."]}, "run_times": {"this_property": ["HSE06 single point with band energies, 2 runs (8 atoms, 98 k-points): 18 s (bands at 10 k-points) and 28 s (bands at 1 k-point) on 16 vCPUs.", "r²SCAN+rVV10 single point with independent-particle optics (8 atoms, 120 k-points, 60-point k-mesh for the optics, 90 bands, k·p interpolation between the k-points): 34 s on 4 vCPUs (AMD EPYC).", "r²SCAN+rVV10 single point with independent-particle optics (8 atoms, 120 k-points, 1 k-point for the optics, 23 empty bands): 16 s on 4 vCPUs (AMD EPYC).", "Together these used 16 vCPU-minutes."]}}